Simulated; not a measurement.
{"formula": "Cu2O", "space_group": "Pn-3m", "property": "a dopant's or impurity's charge states, levels and formation energy", "of": {"defect": "Cd on Cu's site"}, "series": ["Guests on Cu's site in Cu2O (Pn-3m)", "Cd on Cu's site in different crystals"], "results": {"r²SCAN": {"method": {"name": "r²SCAN supercell at one k-point, searched from several starting structures in PBEsol, corrected for its size, and set against HSE06's band edges, with the energies of the states that are stable or nearly so from a larger supercell of 120 atoms", "program": "VASP 6.6.1 for the supercells and the alignment of the band edges, and our DFT code for the host's permittivities, gap in HSE06 and competing phases, with our own scripts for the search, the relaxations and the size correction", "known_error": "As it's run here, 16 levels of single donors were 0.12 eV from measured ones on average, or 39% of their mean depth. It gave no value for 4 more, which may be the harder ones. The tests of the method as it's run here weren't blind: the calculation, and our rules for which values count, were refined after results on those cases had been seen, though nothing was fitted to them. With earlier builds and no larger supercell, a blind test missed our pass mark on 20 donors, whose depths were 0.15 eV from measured ones on average (75% of the mean depth). Formation energies were checked only for 8 interstitial 3d metals in Si, and were 0.43 eV (16%) from measured ones on average, and mostly too low.", "formation_energies": "They are VASP's, all lowered by 0.09 eV, which is our DFT code's difference from it on single points at a charge of +1, each with its own elements. That is because VASP's PAW files here are lighter. At a charge of −1 the shifted energy still lies about 0.13 eV below our DFT code's."}, "values": {"host_band_gap_in_HSE06_eV": 2.03, "stable_charges": [1, 0, -1], "transition_levels": [{"charges": "+1/0", "above_valence_band_eV": 1.25, "below_conduction_band_eV": 0.79}, {"charges": "0/-1", "above_valence_band_eV": 1.78, "below_conduction_band_eV": 0.25}], "formation_energy_with_fermi_level_at_valence_band_top_eV": {"+1": 0.33, "0": 1.57, "-1": 3.35}, "formation_energy_with_fermi_level_in_mid_gap_eV": 1.34, "growth_for_these_energies": {"favours_the_defect": "most", "chemical_potentials_from_elements_at_0_K_eV": {"Cd": -0.95, "Cu": 0.0}, "in_equilibrium_with": ["the phases into which the crystal would decompose, in its place", "solid CuO from the Materials Project", "solid CdO from the Materials Project"]}, "unpaired_electrons": {"+1": 0, "0": 1, "-1": 0}, "capture_of_a_carrier": {"charge_before": 0, "captures": "hole", "zero_phonon_line_eV": 1.25, "relaxation_energy_eV": 0.15, "mean_phonon_energy_meV": 32, "huang_rhys_factor": null, "classical_barrier_to_nonradiative_capture_eV": 2.0, "emission_peak_if_radiative_eV": 1.1, "emission_width_at_300_K_eV": 0.22}}, "bader_charges": {"method": "Bader's partition of r²SCAN's density in our DFT code, on VASP's structures and spins, in units of e. They are usually much smaller than formal charges.", "by_the_cell's_charge": {"+1": {"guest": 0.92, "atom_that_it_replaces": 0.57, "nearest_neighbours": [{"element": "O", "count": 2, "mean_charge": -1.13, "in_the_perfect_crystal": -1.15}]}, "0": {"guest": 0.64, "atom_that_it_replaces": 0.57, "nearest_neighbours": [{"element": "Cu", "count": 1, "mean_charge": 0.57, "in_the_perfect_crystal": 0.58}, {"element": "O", "count": 2, "mean_charge": -1.14, "in_the_perfect_crystal": -1.15}]}, "−1": {"guest": 0.3, "atom_that_it_replaces": 0.57, "nearest_neighbours": [{"element": "Cu", "count": 1, "mean_charge": 0.39, "in_the_perfect_crystal": 0.58}, {"element": "O", "count": 1, "mean_charge": -1.15, "in_the_perfect_crystal": -1.15}]}}}, "second_code": {"method": "Our DFT code repeated the stable states in r²SCAN as single points on VASP's structures and spins, with its own PAW files and its own energies of the elements. It then searched each for a lower electronic state, with the spin free and the atoms held. The structures, the band edges, any change in a larger supercell and any hydrogen-like estimate are taken from the first calculation, so those aren't checked.", "levels_above_valence_band": {"(+1/0)": {"VASP_eV": 1.25, "dft_eV": 1.3, "difference_as_percent_of_the_gap": 2.7}, "(0/−1)": {"VASP_eV": 1.78, "dft_eV": 1.86, "difference_as_percent_of_the_gap": 3.6}}, "formation_energy_from_the_elements_in_mid_gap": {"VASP_eV": 0.48, "dft_eV": 0.4, "difference_as_percent": -17.7}, "search_by_charge": {"+1": "It found no state more than 0.05 eV lower.", "0": "It found no state more than 0.05 eV lower.", "−1": "It found no state more than 0.05 eV lower."}}, "g0w0": {"method": "Our DFT code ran G₀W₀ from r²SCAN, without spin–orbit coupling, on the host's own cell, with a k-mesh of 4×4×4, and on the defect's closed shells, with the supercell's 54 sites and one k-point. A closed shell's quasiparticle gives the level with the atoms held, and our own code corrects that for the cell's size, taking its charge as a point. VASP's energy of the relaxation that follows is added where an electron leaves, and subtracted where one arrives. A level that takes several electrons at once is the mean of its steps. These levels weren't converged in the cell's size or checked against measurements, and a d or f level can depend strongly on the functional from which G₀W₀ starts.", "host's_gap_eV": 1.7, "levels": {"(+1/0)": {"r²SCAN's_level_as_percent_of_HSE06's_gap": 61, "G₀W₀'s_level_above_its_valence_band_eV": 0.96, "as_percent_of_its_gap": 57, "steps": [{"from_charge": 1, "to_charge": 0, "G₀W₀'s_level_with_the_atoms_held_eV": 1.13, "r²SCAN's_relaxation_energy_eV": 0.15, "change_in_a_larger_supercell_eV": -0.01}]}, "(0/−1)": {"r²SCAN's_level_as_percent_of_HSE06's_gap": 88, "doubt": "Our DFT code warned of this quasiparticle, or it mixes several of r²SCAN's orbitals.", "G₀W₀'s_level_above_its_valence_band_eV": 1.54, "as_percent_of_its_gap": 90, "steps": [{"from_charge": -1, "to_charge": 0, "G₀W₀'s_level_with_the_atoms_held_eV": 1.16, "r²SCAN's_relaxation_energy_eV": 0.3, "change_in_a_larger_supercell_eV": 0.07}]}}}}, "HSE06": {"method": {"name": "HSE06 supercell at one k-point, with the atoms relaxed from where r²SCAN left them after a search in PBEsol, and also from where the other hybrid did, and corrected for its size, with r²SCAN's changes of energy in a larger supercell of 120 atoms", "program": "Our DFT code, after the semilocal runs in VASP 6.6.1, with our own scripts for the search, the relaxations and the size correction", "known_error": "As it's run here, 19 levels of single donors were 0.10 eV from measured ones on average, or 32% of their mean depth. It gave no value for 1 more, which may be the harder ones. The tests of the method as it's run here weren't blind: the calculation, and our rules for which values count, were refined after results on those cases had been seen, though nothing was fitted to them. With an earlier build of VASP, no larger supercell and the atoms held, a blind test missed our pass mark on 20 donors, whose depths were 0.13 eV from measured ones on average (59% of the mean depth)."}, "values": {"host_band_gap_eV": 2.03, "stable_charges": [1, 0, -1], "transition_levels": [{"charges": "+1/0", "above_valence_band_eV": 1.28, "below_conduction_band_eV": 0.76}, {"charges": "0/-1", "above_valence_band_eV": 1.96, "below_conduction_band_eV": 0.07}]}}, "DD-RSH-CAM": {"method": {"name": "DD-RSH-CAM supercell at one k-point, with the atoms relaxed from where r²SCAN left them after a search in PBEsol, and also from where the other hybrid did, and corrected for its size, with r²SCAN's changes of energy in a larger supercell of 120 atoms", "program": "Our DFT code, after the semilocal runs in VASP 6.6.1, with our own scripts for the search, the relaxations and the size correction", "known_error": "As it's run here, 20 levels of single donors were 0.15 eV from measured ones on average, or 50% of their mean depth, and mostly too deep. The tests of the method as it's run here weren't blind: the calculation, and our rules for which values count, were refined after results on those cases had been seen, though nothing was fitted to them. With an earlier build of VASP, no larger supercell and the atoms held, a blind test missed our pass mark on 17 donors, whose depths were 0.19 eV from measured ones on average (79% of the mean depth)."}, "values": {"host_band_gap_eV": 2.34, "stable_charges": null, "transition_levels": [{"charges": "+1/0", "above_valence_band_eV": null, "below_conduction_band_eV": null}]}}}, "formation_energy_from_the_elements_in_mid_gap": {"about": "The guest comes from its element at 0 K, and any atom that it replaces returns to its own, so no compound limits their chemical potentials. The Fermi level is in the middle of HSE06's gap, and each method has its own lowest charge there. The elements have r²SCAN's structures and magnetic orders in each method, but for weak moments and moves worth under 0.05 eV, and any change that r²SCAN found in a larger supercell is added in each. Unless it's noted otherwise, the r²SCAN and rev-vdW-DF2 values are VASP's, shifted by our DFT code's difference from it on single points in r²SCAN. The HSE06 value comes from the same code and supercells as its levels, with no dispersion forces. The rev-vdW-DF2 value comes from single points in VASP on r²SCAN's structures and spins, at each charge within 0.5 eV of the lowest in r²SCAN. HSE06's and rev-vdW-DF2's formation energies haven't been checked against measurements.", "r²SCAN": {"program": "VASP, shifted towards our DFT code", "charge": 1, "energy_eV": 0.4}, "HSE06": {"program": "our DFT code", "charge": 1, "energy_eV": 1.02, "by_charge_with_fermi_level_at_valence_band_top_eV": {"+1": 0.01, "0": 1.28, "−1": 3.25}}, "rev-vdW-DF2": {"program": "VASP, shifted towards our DFT code", "charge": 1, "energy_eV": 0.58}, "agreement": {"on_the_sign": "they agree", "spread_as_percent_of_the_mean_size": 93}}, "explaining_quantities": {"about": "These are for the first supercell, and the charges that came out stable, except those whose energy is only an estimate. Each functional relaxes from the last one's structure, and stops once it's predicted to gain under 8 meV more (16 in r²SCAN, after its first step), so distances may be a few hundredths of an Å off its own minimum, or still the last one's. One k-point can split bonds that should be equal, by as much as 6% for a soft centre in a narrow gap, and so a splitting of that size doesn't show a real distortion. A guest's move off its site may be false too. Orbitals are Kohn–Sham ones at the supercell's one k-point, which misses the band edges, and count from that functional's own valence-band top with no correction for the cell's charge, so they aren't transition levels. The nearest atoms needn't all be bonded.", "host_band_edges_on_r²SCAN's_structure_with_the_mean_potentials_aligned": {"r²SCAN": {"valence_band_top_eV": 0.0, "conduction_band_bottom_eV": 0.79}, "HSE06": {"valence_band_top_eV": -0.82, "conduction_band_bottom_eV": 1.21}}, "host_static_permittivity_in_r²SCAN_principal_values": [9.2, 9.2, 9.2], "r²SCAN": {"moments_and_shares": "within VASP's atomic spheres", "nearest_atoms_of_the_replaced_atom_Å": {"O": [1.84, 1.84]}, "by_charge": {"+1": {"nearest_atoms_Å": {"O": [2.13, 2.13]}, "guest_off_its_site_Å": 0.01, "largest_move_of_a_host_atom_Å": 0.29, "the_cell's_moment_μB": 0, "highest_filled_orbital": {"eV": -0.16, "percent_on_the_guest": 0}, "lowest_empty_orbital": {"eV": 0.71, "percent_on_the_guest": 13}}, "0": {"nearest_atoms_Å": {"O": [2.23, 2.23], "Cu": [2.7, 2.75]}, "guest_off_its_site_Å": 0.54, "largest_move_of_a_host_atom_Å": 0.37, "the_cell's_moment_μB": 1, "moment_on_the_guest_μB": 0.12, "highest_filled_orbital": {"eV": 0.56, "percent_on_the_guest": 14}, "lowest_empty_orbital": {"eV": 0.82, "percent_on_the_guest": 12}}, "-1": {"nearest_atoms_Å": {"O": [2.31], "Cu": [2.6, 2.87, 2.88]}, "guest_off_its_site_Å": 0.43, "largest_move_of_a_host_atom_Å": 1.42, "the_cell's_moment_μB": 0, "highest_filled_orbital": {"eV": 0.46, "percent_on_the_guest": 9}, "lowest_empty_orbital": {"eV": 1.14, "percent_on_the_guest": 3}}}}, "HSE06": {"moments_and_shares": "Hirshfeld's and Voronoi's, in our DFT code", "nearest_atoms_of_the_replaced_atom_Å": {"O": [1.84, 1.84]}, "by_charge": {"+1": {"nearest_atoms_Å": {"O": [2.07, 2.07]}, "guest_off_its_site_Å": 0.01, "largest_move_of_a_host_atom_Å": 0.23, "the_cell's_moment_μB": 0, "highest_filled_orbital": {"eV": -0.17, "percent_on_the_guest": 0}, "lowest_empty_orbital": {"eV": 1.87, "percent_on_the_guest": 18}}, "0": {"nearest_atoms_Å": {"O": [2.2, 2.21], "Cu": [2.72]}, "guest_off_its_site_Å": 0.44, "largest_move_of_a_host_atom_Å": 0.37, "the_cell's_moment_μB": 1, "moment_on_the_guest_μB": 0.21, "highest_filled_orbital": {"eV": 1.04, "percent_on_the_guest": 22}, "lowest_empty_orbital": {"eV": 2.01, "percent_on_the_guest": 18}}, "-1": {"nearest_atoms_Å": {"O": [2.28], "Cu": [2.59]}, "guest_off_its_site_Å": 0.23, "largest_move_of_a_host_atom_Å": 1.35, "the_cell's_moment_μB": 0, "highest_filled_orbital": {"eV": 0.84, "percent_on_the_guest": 19}, "lowest_empty_orbital": {"eV": 2.3, "percent_on_the_guest": 6}}}}, "DD-RSH-CAM": {"moments_and_shares": "Hirshfeld's and Voronoi's, in our DFT code", "nearest_atoms_of_the_replaced_atom_Å": {"O": [1.84, 1.84]}, "by_charge": {"+1": {"is_settled": false, "nearest_atoms_Å": {"O": [2.05, 2.05]}, "guest_off_its_site_Å": 0.01, "largest_move_of_a_host_atom_Å": 0.22, "the_cell's_moment_μB": 0, "highest_filled_orbital": {"eV": -0.13, "percent_on_the_guest": 0}, "lowest_empty_orbital": {"eV": 2.28, "percent_on_the_guest": 16}}, "0": {"is_settled": false, "nearest_atoms_Å": {"O": [2.2, 2.21], "Cu": [2.71, 2.74]}, "guest_off_its_site_Å": 0.43, "largest_move_of_a_host_atom_Å": 0.38, "the_cell's_moment_μB": 1, "moment_on_the_guest_μB": 0.12, "highest_filled_orbital": {"eV": 1.26, "percent_on_the_guest": 24}, "lowest_empty_orbital": {"eV": 2.95, "percent_on_the_guest": 17}}}}}, "structure": {"host": {"relaxed_in": "r²SCAN", "relaxed_by": "our DFT code", "origin_choice": 2, "cell": {"a": 4.247}, "sites": [["Cu", "4b", 0, 0, 0], ["O", "2a", 0.25, 0.25, 0.25]], "starting_structure": "a measured one from the Crystallography Open Database"}, "defect_in_r²SCAN": {"supercell_vectors_Å": [[0.0, -4.247, -8.493], [-8.493, 0.0, 4.247], [-4.247, 8.493, 0.0]], "the_16_nearest_atoms_from_the_guest_by_charge_Å": {"+1": [["O", -1.22, -1.24, -1.22], ["O", 1.26, 1.22, 1.21], ["Cu", -2.08, -0.01, 2.09], ["Cu", -2.1, 2.08, -0.01], ["Cu", 0.0, 2.11, -2.09], ["Cu", 2.1, 0.0, -2.1], ["Cu", 0.02, -2.12, 2.08], ["Cu", 2.12, -2.09, 0.0], ["Cu", 0.1, 2.23, 2.21], ["Cu", -0.06, -2.25, -2.22], ["Cu", -2.23, -0.09, -2.23], ["Cu", 2.27, 0.07, 2.22], ["Cu", -2.25, -2.24, -0.09], ["Cu", 2.27, 2.23, 0.07], ["O", -1.01, -1.05, 3.15], ["O", -3.16, 1.03, 1.04]], "0": [["O", 1.83, 0.81, 0.98], ["O", -0.56, -1.61, -1.43], ["Cu", -1.86, 1.95, -0.07], ["Cu", -1.84, -0.22, 2.03], ["Cu", 0.71, 1.89, 2.0], ["Cu", 0.34, 1.88, -2.23], ["Cu", -1.65, -0.48, -2.4], ["Cu", -1.69, -2.53, -0.32], ["Cu", 0.4, -2.39, 1.97], ["O", -2.92, 0.87, 1.0], ["O", -0.69, 2.94, -1.12], ["O", -0.69, -1.31, 2.98], ["Cu", 2.72, 1.96, -0.11], ["Cu", 2.49, -0.22, -2.28], ["Cu", 2.79, -0.32, 2.01], ["Cu", 2.57, -2.39, -0.12]], "-1": [["O", 1.26, 1.14, 1.56], ["Cu", -1.81, -1.68, 0.83], ["Cu", 0.21, 2.19, -1.85], ["Cu", -2.16, -0.48, -1.84], ["O", -1.74, -2.1, -1.06], ["Cu", 2.22, -0.01, -1.91], ["Cu", -0.11, -2.36, -1.86], ["Cu", -2.0, 2.24, 0.41], ["Cu", 2.24, -2.19, 0.33], ["Cu", 2.33, 2.21, 0.52], ["Cu", -2.01, 0.03, 2.6], ["Cu", 0.11, -2.07, 2.58], ["O", -0.87, 3.18, -0.72], ["Cu", 0.2, 2.18, 2.61], ["O", 1.25, 1.15, -2.97], ["Cu", 2.32, 0.09, 2.61]]}}}, "notes": {"on all the methods": ["Charges from +1 to −1 were calculated, in a supercell of 54 atoms whose images lie 9.5 Å apart. There, at one mean-value k-point, away from Γ, VASP relaxed 42 defect structures with PBEsol, and then, with r²SCAN, the best at each charge that the defect held. A relaxation stops, often at its first step in the second functional, once it is predicted to gain under 4 meV more in the first or 8 meV in the second (16 after its first step), and that gain is counted. One that runs out of steps may have up to 50 meV left. The size correction (after Kumagai and Oba) uses a static permittivity of 9.2. Of the structures in PBEsol, 28 began from random distortions, at charges of +1, 0 and −1. Where PBEsol left other forms near the best there, the lowest few were relaxed in r²SCAN too. Last, two in PBEsol began from the best structure of a nearby charge. That stage, with its finds carried to nearby charges, lowered the first supercell's own state by 0.10 eV at −1. Since the first supercell's size can decide between close structures, three more of them, at a charge of 0, were relaxed in r²SCAN in a larger one too. No clearly lower state came of that.", "Only the nearest neighbours are listed, so longer bonds may be left out.", "Every value leaves out spin–orbit coupling, which in r²SCAN narrows the host's gap by 0.09 eV (11%).", "The host was relaxed with its symmetry kept. On a coarser k-mesh that both codes took, VASP's gap with the supercell's PAW files differs from our DFT code's in HSE06 by +0.007 eV (+0.4%), and in DD-RSH-CAM by +0.018 eV (+0.8%).", "DD-RSH-CAM's share of exact exchange comes from the electronic permittivity in r²SCAN, and wasn't made self-consistent. Fitted to the screening in the random-phase approximation on r²SCAN's bands, its inverse range is 1.37 Å⁻¹.", "The search can still miss a lower structure. In 91 settled defects of a random sample, twelve further random starting structures at each charge that they held lowered the least energy at some Fermi level by over 0.1 eV in 11, in r²SCAN's first supercell. The median of those falls was 0.4 eV (17% of the gap), and the largest 1.9 eV. Counting unstable charges too, 27 of 424 states fell by over 0.1 eV. This record's values include no such further random structures.", "At a charge of −1, the stage with random starts replaced the search's earlier state, for a gain of under 0.5 eV. That earlier state didn't go on to any larger supercell or hybrid, where it could be the lower. ", "To scale any error here, 0.1 eV is 4.9% of this crystal's gap in HSE06. The tests and other runs of ours that the methods' notes cite mostly used earlier builds of the programs."], "on r²SCAN": ["Aligned by the mean electrostatic potential, HSE06's valence-band top lies 0.82 eV below r²SCAN's, and its conduction-band bottom 0.42 eV above r²SCAN's, whose gap is 0.79 eV with the supercell's settings. Unless it is said below, a deep level stays put while those edges move, so its depth changes by that edge's shift.", "With r²SCAN, VASP also relaxed the states that are stable or nearly so in a larger supercell, of 120 atoms whose images lie 12.7 Å apart, and corrected them likewise. That changed their energies by +0.05 eV at +1, +0.04 eV at 0 and +0.11 eV at −1. The results include those changes, while the structures and the relaxation that follows a capture are the first cell's. Any other charge takes the change of the nearest one that was repeated. Counting from the valence-band top, the first cell alone gave (+1/0) at 1.26 eV; (0/−1) at 1.71 eV.", "At a charge of +1, it has 2 O at 2.13 Å, where Cu had 2 O at 1.84 Å. At a charge of 0, with one unpaired electron and 37% of the atoms' spin on one Cd and two Cu, it has 2 O at 2.23 Å and 1 Cu at 2.70 Å, where Cu had 2 O at 1.84 Å, and lies 0.5 Å off the site. At a charge of −1, it has 1 O at 2.31 Å and 1 Cu at 2.60 Å, where Cu had 2 O at 1.84 Å (of which 1 O is now 2.93 Å away), and lies 0.4 Å off the site, and one O atom has moved 1.4 Å away from the defect's site.", "These energies put the crystal 34 meV per atom above its competing phases of other formulas, so it is taken as level with them, which narrows the chemical potentials' range or fixes them.", "At a charge of 0 the defect can capture a hole from the valence-band top, which frees 1.25 eV. The atoms then move, by 8.8 amu^½ Å in mass-weighted distance, and give 0.15 eV to phonons, so the emission peaks at 1.10 eV. By the forces that set off that motion, the phonons' mean energy is 32 meV. That makes the band 0.16 eV wide at half its height in the cold, and 0.22 eV at 300 K. The two states' parabolas cross 2.0 eV up, which is the classical barrier to capture without light. Any error in HSE06's gap passes into these energies. Stiff modes rule the phonons' mean energy, and far softer ones the atoms' motion, so that Huang–Rhys factor can't be trusted. In our tests of an earlier version of this method in GaN, emission peaks were 0.15 to 0.9 eV too low, or 4 to 26% of its gap.", "These further numbers aren't settled. At a charge of 0 the search for a trapped electron found one that is bound by 0.59 eV, but only 15% of it lies on its leading atom. The distortion that traps the electron costs 0.09 eV, so that its light would peak at 1.36 eV.", "O₂ is taken as no richer than at 1000 K and 1 bar, and all else is at 0 K.", "The supercell's shape and volume were held, and the strain around this Cd reaches its images, so the formation energies may be too high or too low.", "The level (0/−1) lies inside r²SCAN's own conduction band, and would leave the gap if it moved with that edge to HSE06's.", "The chemical potentials rest on energies at 0 K in r²SCAN, by our DFT code, of the elements, the host and any competing phases, each relaxed within its symmetry and searched for lower magnetic states in small cells. Those phases were picked from lists of known and predicted crystals by earlier calculations and learned potentials' estimates, so one may have been missed. Unmeasured cells that seem to be only the host with a little of the guest weren't counted."], "on HSE06": ["Our DFT code then relaxed the perfect cell and four of the defect's structures in HSE06, on the same lattice. The perfect cell's atoms moved by up to 0.01 Å, which gained 0.01 eV, and the defect's structures were given the same moves beforehand. The valence-band top is the perfect cell's highest level, moved by HSE06's step from its k-point to the true top, and the gap of 2.0 eV is HSE06's by our DFT code.", "At each structure's end our DFT code searched for a lower electronic state, with the net spin free. The atoms were held in that search, so it can miss a state that is lower only once they have moved. For the states that count it found none more than 0.03 eV lower.", "At a charge of −1 the defect was also relaxed from the structure and spin that it has in DD-RSH-CAM, which gave no clearly lower state that it holds tightly.", "With r²SCAN, VASP also relaxed the states that are stable or nearly so in a larger supercell, of 120 atoms whose images lie 12.7 Å apart, and corrected them likewise. That changed their energies by +0.05 eV at +1, +0.04 eV at 0 and +0.11 eV at −1. HSE06 wasn't run in that cell, and its energies at those charges are given the same changes. Any other charge takes the change of the nearest one that was repeated.", "Counting from the valence-band top, the study from r²SCAN's energies, in the same gap, has (+1/0) at 1.25 eV; (0/−1) at 1.78 eV.", "At a charge of +1, it has 2 O at 2.07 Å, where Cu had 2 O at 1.84 Å. At a charge of 0, with one unpaired electron and 45% of the atoms' spin on one Cd and two Cu, it has 2 O at 2.20 Å, where Cu had 2 O at 1.84 Å, and lies 0.4 Å off the site. At a charge of −1, it has 1 O at 2.28 Å and 1 Cu at 2.59 Å, where Cu had 2 O at 1.84 Å (of which 1 O is now 2.98 Å away), and one O atom has moved 1.4 Å away from the defect's site.", "The defect's own relaxation in HSE06 gained 0.03 eV at +1, 0.06 eV at 0 and 0.13 eV at −1.", "The atoms then move, by 7.1 amu^½ Å in mass-weighted distance, and give 0.30 eV to phonons, so the emission peaks at 0.98 eV. By the forces that set off that motion, the phonons' mean energy is 38 meV. That makes the band 0.25 eV wide at half its height in the cold, and 0.32 eV at 300 K. The two states' parabolas cross 0.79 eV up, which is the classical barrier to capture without light. Any error in HSE06's gap passes into these energies. Stiff modes rule the phonons' mean energy, and far softer ones the atoms' motion, so that Huang–Rhys factor can't be trusted. This hybrid's light, as it's calculated here, wasn't checked against measurement.", "The level (0/−1) lies so near the conduction-band bottom that the charge −1 may not be stable."], "on DD-RSH-CAM": ["Our DFT code then relaxed the perfect cell and four of the defect's structures in DD-RSH-CAM, on the same lattice. The perfect cell's atoms moved by up to 0.01 Å, which gained 0.01 eV, and the defect's structures were given the same moves beforehand. The valence-band top is the perfect cell's highest level, moved by DD-RSH-CAM's step from its k-point to the true top, and the gap of 2.3 eV is DD-RSH-CAM's by our DFT code. DD-RSH-CAM's share of exact exchange falls from 100% at short range to 12% at long range, which is the inverse of the crystal's electronic permittivity, and is half way between at 0.3 Å. In our tests DD-RSH-CAM gives Cu₂O its measured gap, but makes those of CuCl, CuBr and CuI 0.5 to 0.8 eV too wide.", "At each structure's end our DFT code searched for a lower electronic state, with the net spin held, since that search didn't finish in the perfect cell. The atoms were held in that search, so it can miss a state that is lower only once they have moved. For the states that count it found none more than 0.03 eV lower.", "At a charge of −1 the defect was also relaxed from the structure and spin that it has in HSE06, which gave no clearly lower state that it holds tightly.", "With r²SCAN, VASP also relaxed the states that are stable or nearly so in a larger supercell, of 120 atoms whose images lie 12.7 Å apart, and corrected them likewise. That changed their energies by +0.05 eV at +1, +0.04 eV at 0 and +0.11 eV at −1. DD-RSH-CAM wasn't run in that cell, and its energies at those charges are given the same changes. Any other charge takes the change of the nearest one that was repeated.", "As the Fermi level rises through the gap, the defect's charge seems to go from +1 to 0. (+1/0) isn't settled, and came out 1.35 eV above the valence-band top and 0.99 eV below the conduction-band bottom. No negative state was found to be stable in the gap (though the crossing (0/−1) lies only 0.30 eV inside the conduction band).", "Counting from the valence-band top, the study from r²SCAN's energies, in HSE06's gap of 2.0 eV, has (+1/0) at 1.25 eV; (0/−1) at 1.78 eV. That puts (+1/0) 0.79 eV and (0/−1) 0.25 eV below HSE06's conduction-band bottom.", "At a charge of +1, it has 2 O at 2.05 Å, where Cu had 2 O at 1.84 Å. At a charge of 0, with one unpaired electron, it has 2 O at 2.20 Å, where Cu had 2 O at 1.84 Å, and lies 0.4 Å off the site.", "At a charge of −1 it can rearrange, but the best such structure that was found misses being stable by 0.30 eV where it comes nearest: it has 1 O at 2.28 Å and 1 Cu at 2.62 Å, where Cu had 2 O at 1.84 Å (of which 1 O is now 2.92 Å away), and one O atom has moved 1.2 Å away from the defect's site.", "The defect's own relaxation in DD-RSH-CAM gained 0.05 eV at +1, 0.11 eV at 0 and 0.29 eV at −1.", "The following capture's numbers are only for information, and aren't settled, since its level isn't. At a charge of 0 the defect can capture a hole from the valence-band top, which frees 1.35 eV. The atoms then move, by 6.8 amu^½ Å in mass-weighted distance, and give 0.38 eV to phonons, so the emission peaks at 0.97 eV. By the forces that set off that motion, the phonons' mean energy is 41 meV, and so the Huang–Rhys factor is 9.3. That makes the band 0.29 eV wide at half its height in the cold, and 0.36 eV at 300 K. The two states' parabolas cross 0.62 eV up, which is the classical barrier to capture without light. Any error in DD-RSH-CAM's gap passes into these energies."]}, "run_times": ["HSE06 single point, with a search for lower states, in our DFT code, 2 runs (54 atoms): 304 to 329 s each on 8 vCPUs (AMD EPYC, Intel Xeon).", "HSE06 relaxation, with a search for lower states, in our DFT code, 5 runs (54 atoms): 165 to 1,386 s each on 8 vCPUs (AMD EPYC, Intel Xeon).", "HSE06 band edges of the host in our DFT code (6 atoms): 7 s on 16 vCPUs (AMD EPYC).", "DD-RSH-CAM single point, with a search for lower states, in our DFT code, 2 runs (54 atoms): 320 to 2,139 s each on 8 vCPUs (AMD EPYC, Intel Xeon).", "DD-RSH-CAM relaxation, with a search for lower states, in our DFT code, 6 runs (54 atoms): 234 to 2,155 s each on 8 vCPUs (AMD EPYC, Intel Xeon).", "DD-RSH-CAM band edges of the host in our DFT code (6 atoms): 8 s on 16 vCPUs (AMD EPYC).", "HSE06 single point of a reference in our DFT code, 2 runs (1 to 2 atoms): 36 to 38 s each on 8 vCPUs (AMD EPYC).", "r²SCAN single point, with a search for lower states, in our DFT code, 4 runs (54 atoms): 96 to 131 s each on 8 vCPUs (Intel Xeon).", "r²SCAN single point of a reference in our DFT code, 2 runs (1 to 2 atoms): 3 to 4 s each on 8 vCPUs (AMD EPYC).", "G₀W₀ of the host in our DFT code (6 atoms): 28 s on 16 vCPUs (Intel Xeon).", "G₀W₀ of a doped supercell in our DFT code, 2 runs (54 atoms): 69 to 70 s each on 16 vCPUs (AMD EPYC)."]}